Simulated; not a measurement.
{"formula": "LiAl(PO4)(OH)", "space_group": "P-1", "property": "the electronic and static permittivities, Born charges and optical vibrations at Γ", "method": {"name": "the dielectric response, starting from the crystal as relaxed in B3LYP", "program": "our DFT code", "run_in": "B3LYP", "as_run": ["Our DFT code calculated the response to a field and the vibrations at Γ by perturbation theory in B3LYP, for the relaxed crystal. The force constants come from a coarser k-mesh than usual, and are corrected by the change that r²SCAN shows between the two."], "by_quantity": ["birefringence: B3LYP, of the electrons alone, at long wavelengths; in size", "refractive index: B3LYP, of the electrons alone, at long wavelengths"], "in_general": "Perturbation theory gives the electronic permittivity and, except in most magnets, the Born charges. Where it can't take the ground state's functional, another stands in. Harmonic vibrations give the ions' part. Against measurements, r²SCAN's electronic permittivity was typically 5% off (HSE06's 2%), at worst 31% high or 66% low, and the top frequency 3%. Across 120 crystals, r²SCAN's static permittivity was typically 4% off below 20, and 21% above. Our DFT code gives the electrons' response and force constants. A repeat uses VASP. Our own scripts take slopes where runs give only forces or Berry phases, impose symmetry and sum rules, find the modes, and apply Gonze and Lee's formulas."}, "notes": ["Our DFT code calculated the response to a field and the vibrations at Γ by perturbation theory in B3LYP, for the relaxed crystal. The force constants come from a coarser k-mesh than usual, and are corrected by the change that r²SCAN shows between the two."], "values": {"electronic_permittivity": 2.57, "static_permittivity": 7.2, "refractive_index": 1.602, "birefringence": 0.029, "lowest_optical_vibration_at_Γ_in_cm⁻¹": 141, "highest_vibration_at_Γ_without_the_longitudinal_shift_in_cm⁻¹": 3602, "highest_vibration_at_Γ_with_the_longitudinal_shift_in_cm⁻¹": 3623}, "structure": {"cell": {"a": 5.066, "b": 5.222, "c": 7.112, "alpha": 106.59, "beta": 109.38, "gamma": 97.74}, "sites": [["Li", "2i", 0.2477, 0.6074, 0.1807], ["Al", "1a", 0, 0, 0], ["Al", "1b", 0, 0, 0.5], ["H", "2i", 0.3371, 0.0662, 0.345], ["P", "2i", 0.3265, 0.6422, 0.7668], ["O", "2i", 0.1281, 0.6778, 0.8928], ["O", "2i", 0.1378, 0.9568, 0.2742], ["O", "2i", 0.2615, 0.7936, 0.6082], ["O", "2i", 0.2993, 0.334, 0.66], ["O", "2i", 0.3546, 0.2437, 0.0786]], "relaxed_in": "B3LYP", "starting_structure": "a measured one from the Crystallography Open Database"}, "notes_on_the_results": {"notes": ["Electronic permittivity ε∞, with the ions held: principal values of 2.52, 2.56 and 2.62, with a mean of 2.57. Well below the gap and above the vibrations, the mean gives a refractive index of 1.602, and the birefringence is 0.029.", "Born charges in e, as means over directions, with their range over an element's sites: Li +1.10, Al +3.16 to +3.26, H +0.53, P +3.48, O −1.72 to −1.48.", "Static permittivity, with the ions free and the cell held: principal values of 6.78, 7.20 and 7.61, with a mean of 7.20. Of the 4.63 that the ions add to the mean, 0.63 comes from the vibration at 438 cm⁻¹ (kinetic energy 48% Al, 36% O and 13% Li), 0.51 from that at 463 cm⁻¹ (64% O and 23% Al) and 0.42 from that at 365 cm⁻¹ (65% Al, 23% O and 11% Li). The lowest vibration that adds 0.1 or more is at 189 cm⁻¹ (67% O, 20% Li and 11% Al), and adds 0.21. The polar vibrations' mean frequency, weighted by what each adds and taken over inverse squares, is 355 cm⁻¹.", "Optical vibrations at Γ, without the longitudinal shift, run from 141 to 3602 cm⁻¹, and number 51. The lowest one's kinetic energy is 89% O and 10% P, and the highest one's 94% H. With the field that a long polar wave brings, the highest frequency in any direction is 3623 cm⁻¹."]}, "run_times": {"this_calculation": ["Our DFT code, B3LYP DFPT Γ-point phonons with their ground state (18 atoms, 36 k-points): 58 min on 16 vCPUs (AMD EPYC).", "Our DFT code, r²SCAN DFPT Γ-point phonons with their ground state, 2 runs (18 atoms): 16 s (36 k-points) and 76 s (72 k-points) on 16 vCPUs (AMD EPYC).", "Our DFT code, B3LYP single point (18 atoms, 18 k-points): 10 s on 16 vCPUs (AMD EPYC).", "Our DFT code, B3LYP DFPT permittivity and Born charges with their ground state (18 atoms, 18 k-points): 97 s on 16 vCPUs (Intel Xeon).", "Together these used 16 vCPU-hours."]}}